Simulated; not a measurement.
{"formula": "TiNb4Tc5", "space_group": "P4/mmm", "property": "optical response and colour of a metal", "method": {"name": "r²SCAN", "program": "dft", "known_error": "In our tests on 21 metals, its reflectance near 633 nm missed the measured one by 4 percentage points in the median, but by 19 to 28 in copper, TiN and AuAl₂, and in an earlier test by 38 in VN."}, "notes": ["The spectrum is that of independent particles, without local fields or spin–orbit coupling. The free electrons' damping isn't calculated, but taken as 0.1 eV. The transitions between bands are smeared by 0.1 eV, and their lifetimes, which would smooth peaks and dips, are left out.", "A reflectance is a flat surface's at normal incidence, and the colour is that of its mirror reflection in daylight. They and ε are means over polarisations. The film is free-standing and has that mean ε, and the sunlight is AM1.5G. The sphere is far smaller than the wavelength, and a value for a range is a mean over photon energy. The dip is the lowest clear local minimum from 390 to 750 nm, and its place is only rough.", "The lowest plasmon is taken as the first energy at which ε₁ rises through zero with an ε₂ under 2, or under 5 if that zero is sharp. The strongest peak of energy loss can lie far higher. Over 8 eV ε₁ often grazes zero, so the plasmon can be many eV wide, and another zero could have counted. Its energy hasn't been tested against measurement."], "structure": {"cell": {"a": 3.161, "c": 15.785}, "sites": [["Ti", "1a", 0, 0, 0], ["Nb", "2g", 0, 0, 0.196], ["Nb", "2g", 0, 0, 0.3987], ["Tc", "1d", 0.5, 0.5, 0.5], ["Tc", "2h", 0.5, 0.5, 0.0987], ["Tc", "2h", 0.5, 0.5, 0.2991]], "relaxed_in": "r²SCAN", "starting_structure": "a calculated one from the Open Quantum Materials Database"}, "values": {"unscreened_plasma_energy_of_free_electrons_eV": 5.68, "least_unscreened_plasma_energy_over_polarisations_eV": 5.27, "polarisation_of_plasmon_and_onset": "across c", "lowest_plasmon_eV": 10.97, "interband_onset_eV": null, "reflectance_percent": {"450 nm": 58, "550 nm": 61, "633 nm": 67, "650 nm": 67}, "permittivity_at_633_nm": {"ε1": -1.4, "ε2": 48}, "dip_in_reflectance": {"wavelength_nm": 470, "reflectance_percent": 57}, "interband_ε2": {"0.5 eV": 22, "0.75 eV": 21, "1 eV": 15, "1.25 eV": 19, "1.5 eV": 32, "2 eV": 44, "3 eV": 31, "5 eV": 19}, "plasmonic_quality_−ε1/ε2_at_633_nm": 0.03, "colour_CIELAB": {"L*": 83, "a*": 3, "b*": 4, "C*": 5}, "sunlight_absorbed_by_an_opaque_piece_percent": 39, "daylight_through_a_10_nm_film_percent": 12, "width_of_hyperbolic_range_eV": 0.0, "absorption_of_a_small_sphere_in_water_um2_per_um3": {"400 to 700 nm": 7.6, "700 to 1350 nm": 2.9}, "mean_interband_ε2_from_800_to_2500_nm": 21}, "ground_state": {"method": "r²SCAN", "program": "dft", "energy_above_hull_meV_per_atom": 8, "magnetic_order": "none"}, "notes_on_the_results": {"notes": ["The free electrons' plasma energy is 5.68 eV (5.9 across c and 5.3 along c). The plasmon is given for light polarised across c, where the crystal conducts best. That polarisation's ε₁ first rises through zero at 0.96 eV, but with an ε₂ of 19 that is too damped to count as a plasmon. The lowest zero that is sharp, or has little loss, is the plasmon at 10.97 eV.", "Up to 8 eV, the mean ε₂ of the transitions between bands has a local peak of 59 at 1.8 eV. For light polarised across c, the ε₂ of the transitions between bands is already over 1 at 0.3 eV, the lowest energy that is looked at, so no onset is given. A clear window, in which it stays under 1 just above the plasmon, is looked for only where the plasmon lies under 5 eV.", "Between 0.5 and 5 eV, a small sphere of it in water absorbs with its most prominent peak at 0.95 eV, where its cross-section for each volume is 5.4 μm² per μm³ and ε is −1.1 + 18i. By 5 eV that cross-section has risen further, to 25. The sphere's plasmon needs ε₁ near −3.5 and a small ε₂.", "From 3.10 eV to 3.19 eV, ε₁ is negative for one polarisation and positive for another. But to count as hyperbolic it has to be larger in size than ε₂ in both, and no such range is 0.05 eV wide. Within that stretch it comes nearest at 3.14 eV, where ε is 1.1 + 32i across c and −1.2 + 31i along c."]}, "run_times": {"this_property": ["r²SCAN single point with independent-particle optics (10 atoms, 392 k-points, 170 bands, k·p interpolation between the k-points): 3.7 min on 4 vCPUs (Intel Xeon)."]}}